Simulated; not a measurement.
{"formula": "BaGe3", "space_group": "P6_3/mmc", "property": "shifts of the vibrations at Γ with pressure", "method": {"name": "harmonic modes at Γ, from force constants by perturbation theory in r²SCAN, in cells with 2% less and more volume, with the shape and atoms relaxed", "program": "The DFT code, with our own scripts for the modes and their slopes", "known_error": "In our only test on a metal, Sb, the slope was nearly twice the measured one, while in 14 insulators without moments, half of 62 measured slopes, all under 10 cm⁻¹ per GPa, were met within 0.4."}, "notes": ["A Grüneisen parameter is −d ln ν/d ln V, and a slope is that times the frequency over the bulk modulus, both at zero pressure and 0 K.", "In our tests, two codes' Grüneisen parameters differed by up to 0.15 for lines above 170 cm⁻¹, and mostly by up to 0.4 for those from 90 to 150, and none under 90 was compared. For a line near 90 cm⁻¹ that pressure softens fast, they were −5.9 and −4.4.", "In our tests on 20 non-magnetic metals in r²SCAN, 1.5 times the k-points along each axis changed the highest line's Grüneisen parameter by 3% or less in 18, and by 10 and 14% in the other two.", "The k-points can move a metal's low modes far: in our tests a denser mesh raised one by half in one metal, and made a large imaginary one real in another."], "caution": "Some of these results are doubtful; see the notes after them.", "values": {"highest_mode_slope_cm-1_per_GPa": 0.6, "highest_mode_gruneisen_parameter": 0.11, "least_gruneisen_parameter_of_modes_from_50_cm-1": -0.5, "modes": [{"frequency_cm-1": 57, "symmetry": "B1g", "allowed_in": "neither Raman nor infrared", "gruneisen_parameter": 1.1, "slope_cm-1_per_GPa": 1.5, "kinetic_energy_and_motion": "Ba 88%"}, {"frequency_cm-1": 70, "symmetry": "A2u", "allowed_in": "infrared", "gruneisen_parameter": 3.0, "slope_cm-1_per_GPa": 5.3, "kinetic_energy_and_motion": "Ba 61%, Ge 39%"}, {"frequency_cm-1": 75, "symmetry": "B1u", "allowed_in": "neither Raman nor infrared", "gruneisen_parameter": 3.5, "slope_cm-1_per_GPa": 6.3, "kinetic_energy_and_motion": "Ge 100%"}, {"frequency_cm-1": 85, "symmetry": "E2g", "allowed_in": "Raman", "gruneisen_parameter": 1.1, "slope_cm-1_per_GPa": 2.4, "kinetic_energy_and_motion": "Ba 86%"}, {"frequency_cm-1": 86, "symmetry": "A2g", "allowed_in": "neither Raman nor infrared", "gruneisen_parameter": 1.9, "slope_cm-1_per_GPa": 4.1, "kinetic_energy_and_motion": "Ge 100%"}, {"frequency_cm-1": 87, "symmetry": "E1g", "allowed_in": "Raman", "gruneisen_parameter": 1.5, "slope_cm-1_per_GPa": 3.2, "kinetic_energy_and_motion": "Ge 100%"}, {"frequency_cm-1": 108, "symmetry": "E2g", "allowed_in": "Raman", "gruneisen_parameter": 0.6, "slope_cm-1_per_GPa": 1.7, "kinetic_energy_and_motion": "Ge 94%"}, {"frequency_cm-1": 110, "symmetry": "E1u", "allowed_in": "infrared", "gruneisen_parameter": 2.2, "slope_cm-1_per_GPa": 5.8, "kinetic_energy_and_motion": "Ba 60%, Ge 40%"}, {"frequency_cm-1": 114, "symmetry": "E2u", "allowed_in": "neither Raman nor infrared", "gruneisen_parameter": 1.8, "slope_cm-1_per_GPa": 5.1, "kinetic_energy_and_motion": "Ge 100%; stretches Ge–Ge"}, {"frequency_cm-1": 124, "symmetry": "B1g", "allowed_in": "neither Raman nor infrared", "gruneisen_parameter": 1.6, "slope_cm-1_per_GPa": 5.0, "kinetic_energy_and_motion": "Ge 88%; stretches Ge–Ge"}, {"frequency_cm-1": 168, "symmetry": "E2g", "allowed_in": "Raman", "gruneisen_parameter": -0.5, "slope_cm-1_per_GPa": -1.9, "kinetic_energy_and_motion": "Ge 92%"}, {"frequency_cm-1": 182, "symmetry": "E1u", "allowed_in": "infrared", "gruneisen_parameter": 0.59, "slope_cm-1_per_GPa": 2.6, "kinetic_energy_and_motion": "Ge 98%; stretches Ge–Ge"}, {"frequency_cm-1": 228, "symmetry": "B2u", "allowed_in": "neither Raman nor infrared", "gruneisen_parameter": 0.23, "slope_cm-1_per_GPa": 1.3, "kinetic_energy_and_motion": "Ge 100%; stretches Ge–Ge"}, {"frequency_cm-1": 241, "symmetry": "A1g", "allowed_in": "Raman", "gruneisen_parameter": 0.11, "slope_cm-1_per_GPa": 0.6, "kinetic_energy_and_motion": "Ge 100%; stretches Ge–Ge"}], "bulk_modulus_GPa": 41, "percent_change_of_axes_for_1_percent_of_volume": {"a": 0.33, "c": 0.34}}, "structure": {"cell": {"a": 6.849, "c": 5.131}, "sites": [["Ba", "2c", "1/3", "2/3", 0.25], ["Ge", "6h", 0.8746, 0.7492, 0.25]], "relaxed_in": "r²SCAN", "starting_structure": "a calculated one from the Materials Project"}, "ground_state": {"method": "r²SCAN", "program": "dft", "energy_above_hull_meV_per_atom": 83, "magnetic_order": "none"}, "notes_on_the_results": {"notes": ["In frozen waves, with the same functional and other k-points, the mode nearest to the one at 124 cm⁻¹ lies at 114, so that frequency is doubtful.", "In frozen waves, with the same functional and other k-points, the mode nearest to the one at 168 cm⁻¹ lies at 180, so that frequency is doubtful.", "If it's really a metal, free electrons largely hide the infrared lines.", "A separate calculation of its harmonic spectrum, by frozen waves, found no imaginary mode at its own wavevectors.", "The remaining notes are on the crystal's structure and ground state.", "Learned potentials relaxed some other structures of this formula and put them higher, and DFT didn't calculate them, so one may still be lower."]}, "run_times": {"this_property": ["r²SCAN relaxation in a fixed cell, 7 runs (8 atoms, 640 k-points): from 9 s to 11 s (both of those: 2 steps) on 16 vCPUs (AMD EPYC), summing to 68 s.", "r²SCAN DFPT Γ-point phonons with their ground state, 3 runs (8 atoms, 640 k-points): 5.7 to 6.8 min each on 16 vCPUs (AMD EPYC), summing to 19 min.", "Together these used 5.2 vCPU-hours."]}}